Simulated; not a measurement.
{"formula": "K2Sn2Se5", "space_group": "C2/c", "property": "refractive index and optical absorption", "method": {"name": "r²SCAN+rVV10 by independent particles, moved to HSE06's gap, without excitons, local fields, phonons or spin–orbit coupling", "program": "dft", "known_error": "In our tests on 54 crystals with direct gaps over 1.2 eV, it missed the refractive index measured below the gap by 3% on average, while Abbe numbers were about a quarter too high, and absorption near the edge was often only half the measured."}, "notes": ["The onsets share the error of HSE06's gap. In our tests on 150 semiconductors to which it gave 1 to 4 eV, HSE06 missed the measured gap by 0.3 eV on average, and was up to about 1 eV too narrow in ionic ones.", "Coordinates of k are in the reciprocal axes of the conventional cell.", "The remaining notes are on the crystal's structure and ground state.", "The gap in r²SCAN+rVV10 is typically 20 to 30% too narrow, by our tests."], "caution": "Some of these results are doubtful; see the notes after them.", "values": {"refractive_index_at_long_wavelengths": 2.58, "electronic_permittivity": 6.68, "refractive_index_at_589_nm": 3.1, "refractive_index_at_589_nm_by_polarisation": {"along b": 2.87, "perpendicular to the bc plane": 2.96, "along c": 3.45}, "birefringence_at_long_wavelengths": 0.229, "birefringence_at_589_nm": 0.577, "abbe_number": null, "onset_of_direct_absorption_at_1_per_μm_eV": 1.98, "onset_above_band_gap_eV": 0.29, "onset_of_direct_absorption_at_10_per_μm_eV": 2.4, "direct_absorption_at_589_nm_per_μm": 3.2, "efficiency_of_an_ideal_solar_cell_0.5_μm_thick_by_direct_absorption_percent": 20.6}, "structure": {"cell": {"a": 11.564, "b": 8.068, "c": 12.033, "beta": 108.19}, "sites": [["K", "8f", 0.2331, 0.1656, 0.3193], ["Sn", "8f", 0.0946, 0.3453, 0.941], ["Se", "4e", 0, 0.8282, 0.25], ["Se", "8f", 0.0205, 0.3622, 0.1219], ["Se", "8f", 0.1948, 0.042, 0.0394]], "relaxed_in": "r²SCAN+rVV10", "starting_structure": "a calculated one from the Materials Project"}, "ground_state": {"method": "r²SCAN+rVV10", "program": "dft", "energy_above_hull_meV_per_atom": 0, "magnetic_order": "none"}, "notes_on_the_results": {"notes": ["Every transition is moved up by 0.41 eV, which makes the least direct gap 1.85 eV, as in HSE06. The band gap in HSE06 is 1.68 eV, and without phonons nothing is absorbed between the two.", "The transition across r²SCAN+rVV10's least direct gap, at a point near k = (0, 0.25, 0), is weak: its Kane energy 2|p|²/m is 0.19 eV, as a mean over polarisations. The first transition at that point whose mean Kane energy is 1 eV or more lies 0.69 eV higher.", "Some polarisation reaches 1 per μm at 1.86 eV, and at 2.07 eV all of them do, a spread of 0.21 eV. The first polarisation lies at 20° from a and the last at 40° from c, 89° apart.", "Up to 9 eV, the mean ε₂, smoothed, has peaks of 6.8 at 3.1 eV and 9.2 at 6.1 eV.", "Light of 589 nm lies above the direct gap, so the index there is the real part of a complex one, which we haven't tested and which can change fast with the wavelength. The mean index rises by 0.2595 from 656 to 486 nm, for an Abbe number of 8.1, which doesn't count, since the crystal absorbs at or near those wavelengths.", "Sunlight (AM1.5G) offers 22.9 mA/cm² above the band gap of 1.68 eV, of which a film 500 nm thick on a mirror, with no reflection at its front, absorbs 16.2 by direct transitions. With only the radiative loss of a perfect absorber with that gap, a film's efficiency would be 20.6%."]}, "run_times": {"this_property": ["HSE06 single point with band energies (18 atoms, 30 k-points, bands at 7 k-points): 49 s on 32 vCPUs (AMD EPYC).", "r²SCAN+rVV10 single point with independent-particle optics, 2 runs (18 atoms, 36 k-points): 18 s (1 k-point for the optics, 29 empty bands) and 11 min (94 empty bands) on 16 vCPUs (AMD EPYC).", "Together these used 3.5 vCPU-hours."]}}